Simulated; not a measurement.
{"formula": "Ca5P3F", "space_group": "P6_3/mcm", "property": "lattice thermal conductivity", "of": {"temperature_K": 300}, "method": {"name": "harmonic phonons by finite displacements in r²SCAN", "program": "Our DFT code for the forces and phonopy 4.13 for the interpolation, with our own scripts for the force constants and sums", "known_error": "In our tests of r²SCAN, 11 of 136 crystals with a measured structure had an imaginary mode, and in 7 crystals whose lowest mode was at 20i to 73i cm⁻¹, VASP's lay within 9 cm⁻¹ of it."}, "caution": "Some of these results are doubtful; see the notes after them.", "structure": {"cell": {"a": 8.237, "c": 6.509}, "sites": [["Ca", "4d", "1/3", "2/3", 0], ["Ca", "6g", 0.2468, 0, 0.25], ["P", "6g", 0.6086, 0, 0.25], ["F", "2b", 0, 0, 0]], "relaxed_in": "r²SCAN", "starting_structure": "a calculated one from the Open Quantum Materials Database"}, "values": {"conductivity_W_per_m_K": null}, "ground_state": {"method": "r²SCAN", "program": "our DFT code", "energy_above_hull_meV_per_atom": 0, "magnetic_order": "none"}, "notes_on_the_results": {"notes": ["No conductivity was calculated, since the Boltzmann equation needs every phonon to be real.", "There are imaginary modes at 2 of the 4 wavevectors that were calculated. The lowest calculated mode is 40i cm⁻¹ at M. It has 89% of its kinetic energy on Ca, and moves the atoms mostly along c. Ca moves furthest. So the crystal would distort at 0 K, unless zero-point motion prevents it. Heat can make such a structure stable, which harmonic phonons can't show.", "The remaining notes are on the crystal's structure and ground state.", "At its size, the gap in r²SCAN is typically 20 to 40% too narrow, by our tests, and can be under half the real one."]}, "run_times": {"this_property": ["Our DFT code, r²SCAN single point (18 atoms, 96 k-points): 21 s on 4 vCPUs (Intel Xeon).", "Our DFT code, r²SCAN single point, 29 runs: from 15 s (18 atoms, 96 k-points) to 50 s (36 atoms, 48 k-points) on 16 vCPUs (AMD EPYC), summing to 15 min.", "Our DFT code, r²SCAN DFPT permittivity and Born charges with their ground state (18 atoms, 80 k-points, 252-point k-mesh for the density and further k-points of its own for the field's response): 65 s on 16 vCPUs (AMD EPYC).", "phonopy, phonon spectrum and thermal properties from given force constants (18 atoms): 4 s on 4 vCPUs (AMD EPYC).", "phonopy, phonon density of states from given force constants (18 atoms): 3 s on 4 vCPUs (AMD EPYC).", "Together these used 4.4 vCPU-hours."]}}